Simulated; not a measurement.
{"formula": "Tl6TeO6", "space_group": "R-3", "property": "relaxed structure and formation energy", "method": {"name": "r²SCAN", "program": "our DFT code", "known_error": "On oxides and halides in our tests, it missed measured formation enthalpies by 0.07 eV per atom and volumes by 1% on average. Its competing phases and elements may have used one too. Put on one zero, their energies agreed within 0.13 meV per atom in nine of ten, but about one magnetic run in fifty ended in another state."}, "notes": ["A learned potential took the relaxation's first steps, and DFT finished it. No distortion of lower symmetry was looked for, except any that an order of spins or orbitals brings, so the crystal may be unstable against one.", "The values with spin–orbit coupling rest on a further run, with no atom moved. All the others leave it out. In our tests on six compounds, our DFT code and VASP differed by 0.01 eV per atom on average in the coupling's effect on the formation energy.", "The hull is built from a list of measured and predicted phases of these elements, in the same method. Most of those were relaxed by a learned potential and then loosely by DFT, which in a few left the potential's cell as it was.", "Without spin–orbit coupling, which lowers free atoms of Tl, Pb, Bi and Po, the cohesive energy is too high.", "The formation energy is relative to hcp Tl, trigonal Te and O₂ molecules.", "The gap in r²SCAN is typically 20 to 30% too narrow, by our tests."], "caution": "Some of these results are doubtful; see the notes after them.", "structure": {"cell": {"a": 9.647, "c": 9.426}, "sites": [["Tl", "18f", 0.0507, 0.2364, 0.6707], ["Te", "3a", 0, 0, 0], ["O", "18f", 0.1657, 0.1654, 0.8809]], "relaxed_in": "r²SCAN", "before_relaxation": {"source": "a calculated one from the Materials Project", "space_group": "R-3", "cell": {"a": 9.686, "c": 10.533}, "sites": [["Tl", "18f", 0.0469, 0.2404, 0.6794], ["Te", "3a", 0, 0, 0], ["O", "18f", 0.0749, 0.1903, 0.8976]]}}, "values": {"formation_energy_eV_per_atom": -0.919, "energy_above_hull_meV_per_atom": 0, "cohesive_energy_eV_per_atom": 3.37, "band_gap_eV": 2.13, "gap_is_direct": false, "least_direct_gap_eV": 2.16, "density_g_per_cm3": 9.51, "volume_Å3_per_atom": 19.48, "magnetic_order": "none", "formation_energy_with_spin_orbit_eV_per_atom": -0.85, "band_gap_with_spin_orbit_eV": 2.04, "least_direct_gap_with_spin_orbit_eV": 2.07, "dimensions_of_bonding": 3, "is_polar": false, "nearest_neighbours_Å": {"Te–O": 1.95, "Tl–O": 2.47}, "neighbours": {"Tl": "4 O (2 at 2.47 to 2.53 and 2 at 2.89 to 2.95 Å, the nearest two 84° apart) [TlO₄, all to one side, with angles of 60 to 160°; 1 more O at 3.39 Å]", "Te": "6 O at 1.95 Å [TeO₆ octahedron]", "O": "1 Te at 1.95 Å and 4 Tl (2 at 2.47 to 2.53 and 2 at 2.89 to 2.95 Å)"}, "shortest_distances_of_other_pairs_Å": {"Tl–Tl": 3.6}, "lowest_mixture_of_other_formulas": [{"formula": "Tl4TeO5", "space_group": "I4/m", "share_of_atoms": 0.769, "formation_energy_eV_per_atom": -0.943, "structure_is_from": "our own calculations"}, {"formula": "Tl2O", "space_group": "R-3m", "share_of_atoms": 0.231, "formation_energy_eV_per_atom": -0.664, "structure_is_from": "the Materials Project"}], "energy_above_that_mixture_meV_per_atom": -40}, "measured": ["Measured: volume 19.02 Å³/atom (diffraction)."], "notes_on_the_results": {"notes": ["The crystal's relaxation moved far from the starting structure.", "Through its 4 O, Tl shares edges with 1 Tl and 2 Te, and corners with 10 Tl (Tl–O–Tl 82 to 150°). Through its 6 O, Te shares edges with 12 Tl.", "The relaxed crystal is itself among the listed phases, one built by analogy with a form of Li₆TeO₆.", "No moments survive from a start with parallel spins.", "The band gap is indirect, from a point near k = (0.18, 0.1, 0.52) to a point near k = (0.42, −0.02, 0.48). At their nearest, the two edges' k-points lie 0.16 Å⁻¹ apart. The least direct gap lies at a point near k = (0.36, 0, 0.49). Here k is in the reciprocal axes of the conventional cell."]}, "run_times": {"relaxation_and_ground_state": ["Our DFT code, r²SCAN single point, 3 runs (13 atoms): from 8 s (3×3×3 k-mesh) to 15 s (54 k-points, spin-polarised) on 4 vCPUs (AMD EPYC), summing to 35 s.", "Our DFT code, r²SCAN relaxation (13 atoms, 54 k-points, 13 steps): 13 s on 16 vCPUs (AMD EPYC).", "Our DFT code, r²SCAN relaxation (13 atoms, 54 k-points, 2 steps): 10 s on 4 vCPUs (AMD EPYC).", "Our DFT code, r²SCAN single point with band energies, 2 runs (13 atoms, 54 k-points): 8 s (bands at 60 k-points) and 9 s (bands at 63 k-points) on 16 vCPUs (AMD EPYC).", "Our DFT code, r²SCAN single point with band energies (13 atoms, 54 k-points, bands at 38 k-points): 15 s on 4 vCPUs (AMD EPYC).", "Our DFT code, r²SCAN+SOC single point with band energies (13 atoms, 3×3×3 k-mesh, bands at 12 k-points): 8 s on 16 vCPUs (AMD EPYC).", "Together these used 14 vCPU-minutes."]}}